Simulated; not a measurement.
{"formula": "ZnGeP2", "space_group": "I-42d", "property": "phonon-limited carrier mobility", "of": {"carriers": "holes"}, "method": {"name": "Iterated Boltzmann equation with all phonons and electron–phonon matrix elements in PBEsol at the structure given, dipoles and quadrupoles included, on bands that our own script fitted to HSE06's, with spin–orbit coupling in the bands but not in the permittivities", "program": "ABINIT 10.8.3, and our DFT code for HSE06's bands", "known_error": "It leaves out defects, dopants and two-phonon scattering, and in our tests on ten mobilities it gave 0.7 to 3.2 times the measured value, and typically 1.7 times."}, "notes": ["The conductivity mass is the harmonic mean over three axes.", "Values without an axis are means over directions.", "The acoustic phonons' share is that of the resistivity's mean over directions, on the coarser mesh of wavevectors.", "The remaining notes are on the crystal's structure and ground state.", "The gap in r²SCAN is typically 20 to 30% too narrow, by our tests."], "caution": "Some of these results are doubtful; see the notes after them.", "values": {"drift_mobility_300K_cm2_per_V_s": 500, "drift_mobility_by_axis_300K_cm2_per_V_s": {"a": 460, "c": 590}, "weighted_mobility_300K_cm2_per_V_s": 170, "diffusion_coefficient_300K_cm2_per_s": 13, "momentum_relaxation_time_300K_fs": 130, "acoustic_branches_share_of_resistance_to_nearest_5_percent": 15, "conductivity_mass_300K_in_electron_masses": 0.45, "conductivity_mass_by_axis_300K_in_electron_masses": {"a": 0.48, "c": 0.4}, "density_of_states_mass_of_all_valleys_300K_in_electron_masses": 0.49, "effective_density_of_states_300K_1e19_per_cm3": 0.85, "modelled_seebeck_coefficient_at_1e18_per_cm3_300K_microvolt_per_K": 370, "modelled_highest_power_factor_300K_microwatt_per_cm_K2": 26, "electronic_permittivity": 10.3, "static_permittivity": 12.0, "highest_phonon_energy_meV": 49}, "structure": {"cell": {"a": 5.447, "c": 10.73}, "sites": [["Zn", "4a", 0, 0, 0], ["Ge", "4b", 0, 0, 0.5], ["P", "8d", 0.2542, 0.25, 0.125]], "relaxed_in": "r²SCAN", "starting_structure": "a measured one from the Crystallography Open Database"}, "ground_state": {"method": "r²SCAN", "program": "our DFT code", "energy_above_hull_meV_per_atom": 0, "magnetic_order": "none"}, "notes_on_the_results": {"notes": ["The power factor isn't converged with the carriers' mesh of wavevectors.", "The holes lie in one valley at Γ.", "The permittivities are PBEsol's, with its gap widened by 0.77 eV, as much as HSE06 widens it between PBEsol's edges. 1/ε∞ − 1/ε₀, together with the polar phonons' energy, sets how strongly those of long wavelength scatter. At shorter wavelengths the scattering keeps more of PBEsol's own screening.", "The Seebeck coefficient and the power factor are from a model with these carriers alone, in which the conductivity is a power of the energy, fitted to the Boltzmann equation's solution. The power factor is the highest within the doping that the model covers, at about 2 × 10¹⁹ per cm³. The model leaves out scattering by dopants, screening by their carriers, and phonon drag. In our tests on 19 samples of seven crystals, within the doping that it covers, it gave 0.3 to 1.4 times the measured Seebeck coefficients, and typically 0.8 times. It gave 1.2 to 6 times four measured power factors. With a third as many wavevectors the power factor is 32% higher, so it isn't converged. On that mesh the mobility changes the other way, so the difference comes from the model's fitted exponent or the density-of-states mass.", "With PBEsol's own bands (conductivity mass 0.43 mₑ) and electronic permittivity (12.2), the mobility would be about the same. With a third as many wavevectors for the carriers, the mobility is 3% lower. That is for the mean. The coarser mesh gives 490 in every direction.", "The remaining notes are on the crystal's structure and ground state.", "Learned potentials relaxed some other structures of this formula and put them higher, and DFT didn't calculate them, so one may still be lower."]}, "run_times": {"this_property": ["ABINIT, PBEsol search for band valleys with its ground state (8 atoms, bands with spin–orbit coupling): 24 min on 32 vCPUs (AMD EPYC).", "ABINIT, PBEsol DFPT electron–phonon coupling with its ground state and iterative Boltzmann mobilities (8 atoms, 3×3×3 q-mesh, k-meshes up to 40×40×40 near the band edge, bands with spin–orbit coupling): 2.4 h on 60 vCPUs (Intel Xeon)."]}}